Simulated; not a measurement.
{"formula": "CdBeTe2", "space_group": "I-42d", "property": "point defect", "of": {"defect": "Cd vacancy"}, "method": {"name": "r²SCAN+rVV10 supercell at one k-point, searched from several starting structures in PBEsol, corrected for its size, and set against HSE06's band edges", "program": "VASP 6.6.1, with our DFT code for the band edges and the permittivity, and pydefect 0.10.1 for the correction", "known_error": "This sort of defect wasn't checked systematically, but donors' levels deeper than 0.1 eV were 0.4 eV from measured ones on average, and anion vacancies' 0.6 eV, and localised holes were up to 0.8 eV too deep; formation energies were 0.5 eV off for Schottky and Frenkel pairs, nearly all in halides, and a like calculation of neutral oxygen vacancies was 0.8 eV off."}, "notes": ["Charges from +4 to −2 were calculated, in a supercell of 48 atoms whose images lie 11.4 Å apart. There, at one mean-value k-point, away from Γ, VASP relaxed 32 defect structures with PBEsol, and then, with r²SCAN+rVV10, the best at each charge that the defect held. A relaxation stops, often at its first step in the second functional, once it is predicted to gain under 4 meV more in the first or 8 meV in the second, and that gain is counted. One that runs out of steps may have up to 50 meV left. The size correction (after Kumagai and Oba) uses a static permittivity of 9.6 to 10.0 by axis.", "At a charge of 0 or above, the vacancy's holes can bond the anions around it in many ways. So further starting structures brought those anions together, or moved one towards the empty site. The most promising new structures, if any, were also relaxed in r²SCAN+rVV10, and count where it finds them clearly lower. A still lower one isn't ruled out.", "The remaining notes are on the crystal's structure and ground state.", "The gap in r²SCAN+rVV10 is typically 20 to 30% too narrow, by our tests.", "With spin–orbit coupling a gap in r²SCAN+rVV10 is usually too narrow, so it needn't be nearer the real one than the gap without."], "caution": "Some of these results are doubtful; see the notes after them.", "structure": {"cell": {"a": 6.141, "c": 11.774}, "sites": [["Cd", "4a", 0, 0, 0], ["Be", "4b", 0, 0, 0.5], ["Te", "8d", 0.3002, 0.25, 0.125]], "relaxed_in": "r²SCAN+rVV10", "starting_structure": "a calculated one from the Alexandria database"}, "values": {"host_band_gap_eV": 2.73, "stable_charges": null, "transition_levels": [{"charges": "0/-1", "above_valence_band_eV": null, "below_conduction_band_eV": null}, {"charges": "-1/-2", "above_valence_band_eV": 0.87, "below_conduction_band_eV": 1.86, "kind": "hole localised at the defect"}], "formation_energy_with_fermi_level_at_valence_band_top_eV": {"+2": 1.83, "0": null, "-1": 2.02, "-2": 2.89}, "formation_energy_with_fermi_level_in_mid_gap_eV": 0.16, "growth_for_these_energies": {"favours_the_defect": "most", "chemical_potentials_from_elements_at_0_K_eV": {"Cd": -1.03}, "in_equilibrium_with": ["the phases into which the crystal would decompose, in its place", "elemental Te", "solid CdTe from the Materials Project"]}, "opposite_growth": {"chemical_potentials_from_elements_at_0_K_eV": {"Cd": -0.11}, "in_equilibrium_with": ["the phases into which the crystal would decompose, in its place", "elemental Be", "solid BeTe from the Materials Project", "solid CdTe from the Materials Project"], "adds_to_formation_energy_eV": 0.92}, "unpaired_electrons": {"-1": 1, "-2": 0}}, "ground_state": {"method": "r²SCAN+rVV10", "program": "our DFT code", "energy_above_hull_meV_per_atom": 18, "magnetic_order": "none"}, "notes_on_the_results": {"notes": ["Aligned by the mean electrostatic potential, HSE06's valence-band top lies 0.25 eV below r²SCAN+rVV10's, and its conduction-band bottom 0.19 eV above r²SCAN+rVV10's, whose gap is 2.29 eV with the supercell's settings. These values leave out spin–orbit coupling, which narrows the ground state's gap by 0.26 eV. Unless it is said below, a deep level stays put while those edges move, so its depth changes by that edge's shift.", "The level (0/−1) isn't given: a further hole may well be held like the one before it, but this method can't show how deeply. At the level (−1/−2) the hole is localised on a single Te (one with 2 Be and 1 Cd neighbours). Its energy is taken from the orbital that it empties, in the distorted cell with that orbital filled, since r²SCAN would spread it out, and moves with the valence-band top from r²SCAN to HSE06. In our tests holes that spread this far over their neighbours came out 0.2 to 0.3 eV too deep in a cell of the usual size.", "At a charge of −2, its 4 nearest Te (at first 2.81 Å away) move about 0.2 Å inwards. At a charge of +2, one Te atom nearby moves 3.3 Å, into the empty site, and then has 3 Te at 2.85 to 2.97 Å. At a charge of −1 the defect has the localised hole. 44% of its orbital is on one Te, with 21% in all on three more Te nearby. The first Te's 2 bonds to Be, of 2.42 Å, lengthen by 0.04 Å, and its bond to Cd, of 2.77 Å, lengthens by 0.04 Å. The Te moves 0.21 Å relative to those neighbours.", "These energies put the crystal 18 meV per atom above its competing phases of other formulas, which is within the functional's error, so it is taken as level with them, which narrows the chemical potentials' range or fixes them.", "The following capture's numbers are only for information, and aren't settled, since the carrier is loosely trapped, and in GaN such a one's emission came out 0.8 eV too low. At a charge of −1 the defect can capture an electron from the conduction-band bottom, which frees 1.86 eV. The atoms then move, by 3.4 amu^½ Å in mass-weighted distance, and give 0.23 eV to phonons, so the emission peaks at 1.63 eV. Of that relaxation, 0.08 eV is the correction for the cell's size, mostly for the ions' polarisation beyond it. The motion and its forces are only those within the cell. By the forces that set off that motion, the phonons' mean energy is 34 meV, and so the Huang–Rhys factor is 6.7. That makes the band 0.21 eV wide at half its height in the cold, and 0.27 eV at 300 K. The two states' parabolas cross 2.9 eV up, which is the classical barrier to capture without light. Any error in HSE06's gap passes into these energies.", "These further numbers aren't settled. A state at a charge of 0 isn't counted, since this method can't put a further, loosely held hole on the same footing as the trapped first one. If it is counted, then by r²SCAN+rVV10's own states, at +4, +3, +2, +1, 0, −1 and −2, without the trapped one, (+2/0) lies 0.00 eV above the valence-band top, (0/−2) lies 0.53 eV above the valence-band top and the metastable (0/−1) lies 0.55 eV above the valence-band top. A carrier in a wide orbital is counted from its band edge there, and moves with it from r²SCAN to HSE06. The energy of so spread a hole depends on the cell. At its one k-point, the perfect crystal's highest filled level lies 0.20 eV below the valence-band top.", "Whether a charge more positive than 0 is stable isn't known, since that turns on an energy that this method can't give.", "These numbers aren't settled, and are only for information. The charges that came out stable are +2, −1 and −2. With the Fermi level at the valence-band top, the formation energy came out at 2.73 eV at a charge of +1 and 1.96 eV or less at 0. A bound isn't a run's energy, but that of the next charge with a weakly bound carrier added. Counted from the valence-band top, the runs put the level (+2/−1) at 0.06 eV.", "With the Fermi level less than 1.29 eV below the conduction-band bottom its energy is below zero, so it would form until it had pushed the Fermi level back.", "At a charge of +2 it has in effect become Te on Cd's site beside a vacancy of Te. No barrier to that change was calculated, so a plain vacancy may persist, with other levels. Only the nearest neighbours are listed, so longer bonds may be left out. HSE06 often makes so wide a gap too narrow, by a few tenths of an eV or, in the widest, by over 2 eV, so levels may lie further from one edge or both than is given, and one just inside the true gap may be missed. The edges' error also passes into the formation energies of charged states, and of those with a shallow or localised carrier."]}, "run_times": {"this_property": ["Our DFT code, r²SCAN single point, 2 runs (8 atoms): 7 s (75 k-points) and 13 s (200 k-points) on 4 vCPUs (AMD EPYC).", "Our DFT code, r²SCAN single point with band energies, 3 runs (8 atoms, 75 k-points): from 10 s (bands at 9 k-points) to 19 s (bands at 49 k-points) on 4 vCPUs (AMD EPYC), summing to 39 s.", "Our DFT code, HSE06 single point with band energies (8 atoms, 75 k-points, bands at 3 k-points): 84 s on 16 vCPUs (AMD EPYC).", "Our DFT code, r²SCAN single point with band energies (8 atoms, 5×5×5 k-mesh, bands at 4 k-points): 8 s on 4 vCPUs (AMD EPYC).", "Our DFT code, r²SCAN DFPT Γ-point phonons, permittivity and Born charges with their ground state (8 atoms, 75 k-points, further k-points of its own for the field's response): 38 s on 16 vCPUs (AMD EPYC).", "pydefect, finite-size charge corrections, 39 runs: 2 to 3 s each on 4 vCPUs, summing to 87 s.", "Its runs, timed or not, include those on the perfect crystal, and any on an element, but not those behind its hull of competing phases."]}}